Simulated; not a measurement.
{"material": "amorphous Si₈₉Zr₁₁ oxynitride with 76% N", "nominal_atomic_percent": {"N": 44.97, "O": 14.2, "Si": 36.34, "Zr": 4.49}, "how_its_cells_were_made": "The learned potential PET-MAD-S 1.6 cooled 6 melts of about 98 atoms (starting temperature 3500 to 4000 K) at 76 to 89 K/ps, with its pressure corrected to DFT's, to 45% of their starting temperature, and then to 300 K in a few ps. VASP, in r²SCAN+rVV10 without spin, then relaxed each glass's atoms and volume at 0 K. Springs kept the hot anions from pairing. So fast a quench leaves more disorder than a real glass has, and the composition may really crystallise or unmix.", "cell": "Number 3 of 6. One cell's values scatter about the glass's.", "atoms_in_the_cell": {"N": 44, "O": 14, "Si": 36, "Zr": 4}, "structure": {"method": "A learned potential's quench, last relaxed in r²SCAN+rVV10 by our DFT code.", "cubic_cell_side_angstrom": 10.377, "positions_angstrom": {"N": [[5.39, 1.81, 8.72], [3.73, 6.27, 2.53], [2.53, 3.78, 2.63], [6.62, 1.37, 3.49], [2.05, 0.94, 6.38], [9.96, 9.92, 6.85], [4.9, 7.64, 4.78], [7.38, 9.83, 1.63], [2.9, 1.48, 1.09], [7.45, 5.31, 0.98], [2.46, 9.11, 5.02], [5.33, 10.05, 5.09], [5.23, 7.14, 0.6], [7.56, 5.69, 5.71], [10.24, 1.8, 0.35], [7.37, 3.99, 3.34], [9.14, 5.73, 9.41], [3.67, 7.08, 8.79], [2.87, 3.57, 5.77], [5.39, 2.37, 5.89], [3.84, 9.88, 9.7], [3.97, 9.16, 2.15], [0.26, 9.65, 1.46], [6.81, 6.84, 3.07], [7.32, 3.54, 7.47], [4.56, 9.05, 7.21], [9.86, 4.74, 6.88], [3.69, 1.38, 3.94], [9.25, 1.75, 2.86], [7.36, 0.69, 7.21], [5.06, 4.93, 4.43], [9.59, 2.1, 7.88], [5.09, 3.8, 1.42], [5.31, 0.92, 0.77], [2.14, 7.47, 0.63], [7.52, 2.48, 1.04], [10.25, 7.44, 5.51], [1.03, 0.63, 8.99], [1.37, 1.13, 3.46], [2.42, 6.25, 4.9], [8.97, 10.06, 9.51], [3.49, 5.06, 10.3], [7.78, 8.83, 5.21], [6.38, 5.99, 8.66]], "O": [[9.95, 6.81, 1.33], [1.16, 7.76, 3.12], [7.71, 7.68, 0.14], [1.24, 6.17, 8.62], [2.85, 2.7, 8.43], [8.04, 7.84, 7.85], [6.47, 9.54, 9.29], [9.77, 4.14, 1.35], [1.97, 8.85, 7.86], [10.03, 5.1, 4.31], [0.67, 3.82, 9.19], [8.68, 2.62, 5.35], [9.97, 9.74, 4.13], [5.02, 4.75, 7.0]], "Si": [[1.46, 7.66, 4.7], [5.26, 1.25, 4.56], [2.65, 2.04, 2.67], [0.35, 2.24, 9.15], [6.75, 3.89, 1.68], [9.43, 8.97, 5.48], [4.57, 3.89, 5.68], [0.04, 5.13, 8.46], [2.42, 6.37, 9.69], [4.04, 6.33, 4.21], [2.37, 0.45, 4.68], [6.68, 6.75, 1.39], [8.88, 3.26, 6.85], [6.76, 5.42, 4.14], [8.0, 2.45, 3.87], [7.7, 9.38, 0.04], [6.61, 5.07, 7.18], [4.13, 8.91, 5.56], [10.33, 0.37, 2.93], [4.9, 6.23, 9.56], [7.86, 6.79, 9.03], [0.75, 7.93, 1.59], [8.93, 0.48, 7.87], [3.49, 8.74, 8.46], [1.18, 10.21, 7.48], [2.69, 2.38, 6.91], [6.35, 2.09, 7.36], [0.04, 0.14, 10.35], [9.15, 5.51, 0.75], [6.74, 1.05, 1.74], [5.34, 0.33, 9.51], [9.21, 2.59, 1.38], [9.38, 5.89, 5.6], [3.74, 7.64, 1.51], [3.71, 4.76, 1.75], [3.81, 10.38, 1.03]], "Zr": [[6.64, 9.13, 6.92], [1.55, 4.49, 4.37], [6.45, 8.88, 3.69], [4.07, 2.71, 10.17]]}}, "density": {"method": "The volume that VASP's r²SCAN+rVV10 gave after the learned potential's quench.", "known_error": "It was 4% from the measured density (root mean square) in 45 oxide glasses and dense films.", "g_per_cm3": 3.29}, "thermal_conductivity": {"method": "Calculated by the harmonic theory of Allen and Feldman, in r²SCAN+rVV10 without spin, by our plane-wave PAW DFT code. That relaxed the cell's atoms again at its volume, to 0.003 eV/Å, and found its force constants by perturbation theory, at 500 eV and Γ. They were interpolated to 4×4×4 wavevectors, with the long-ranged forces of the Born charges. A mode's diffusivity sums its couplings to the others by the heat flux, and we gave that sum's delta function a Gaussian's standard deviation of 1.8 meV, which is four spacings of the lower half of the modes. The modes have Bose–Einstein statistics, and the structure is frozen at every temperature. Anharmonicity, the long free paths of sound waves, any electrons' heat and a film's interfaces are left out.", "known_error": "It usually reads low, and it failed its check on films. For about 55 bulk oxide glasses at room temperature, it gave a median 0.8 of the measured value, and 0.65 to 1.1 for eight in ten. About a quarter of those were measured as diffusivities, which we multiplied by our own heat capacities. For 19 oxide and nitride films the median was 0.8 too, but that range was 0.5 to 1.6, and it predicted the changes between one laboratory's films no better than assuming none. In–Zn and In–Ga–Zn oxides read 0.45 to 0.75, and no oxide of Hf or Zr could be checked. Other temperatures are nearly unchecked, and the cold values can be much lower still, as Si₃N₄'s was at 100 K.", "cautions": ["Some of these results are doubtful; see the notes after them."], "at_300_k_w_per_m_k": 1.17, "along_x_y_and_z_at_300_k_w_per_m_k": [1.13, 1.22, 1.18], "by_temperature_w_per_m_k": {"100 K": 0.44, "150 K": 0.703, "200 K": 0.906, "250 K": 1.06, "300 K": 1.17, "400 K": 1.33, "500 K": 1.43, "600 K": 1.49}, "notes_on_the_results": {"cautions": ["In this cell, halving or doubling the Gaussian changes the value at 100 K by 14%."]}}, "dielectric_response": {"method": "Perturbation theory in r²SCAN+rVV10 by our DFT code, on a shifted 2×2×2 mesh, with the ions' part from the harmonic modes at Γ. One soft mode can dominate that part in a cell.", "known_error": "These weren't themselves checked against measurements. In 356 oxide cells both constants were a median 2% above those of a method in VASP, whose static constant erred by about 25% against measured oxides. That one was 1.6 to 1.8 times too high for five of nine films with much La or Zr, and only 0.4 to 0.6 of the four highest measured constants, those of Nb₂O₅, SrTa₂O₆, LaLuO₃ and a bismuth borate.", "electronic_dielectric_constant": 4.06, "static_dielectric_constant": 8.74, "mean_born_charges_e": {"N": -2.45, "O": -2.1, "Si": 3.32, "Zr": 4.4}}, "run_times": ["r²SCAN+rVV10 relaxation, perturbation theory with a field and Allen–Feldman sums in our DFT code (98 atoms): 387 s on 16 vCPUs (AMD EPYC)."]}